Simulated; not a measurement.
{"formula": "Ca3V2O8", "space_group": "C2/m", "property": "vacancy", "of": {"defect": "V vacancy", "charge": 0}, "method": {"name": "r²SCAN supercell, relaxed in a fixed cell", "program": "dft", "known_error": "In 25 pure metals the vacancy's energy was 0.3 eV from the measured one on average and up to 1.1 eV off, and five vacancies other than O's in compounds with a gap were 0.2 to 1.1 eV too low; no alloy or metallic compound was checked, and of magnetic compounds only two oxides, whose O vacancies were 0.3 and 0.9 eV too high."}, "notes": ["Only the neutral defect was calculated, though in a crystal with a gap a charged one may cost less.", "The remaining notes are on the crystal's structure and ground state.", "In our tests on thirteen oxides of pentavalent V, the gap in r²SCAN was from 13% narrower than the measured one to 30% wider, and more often wider."], "structure": {"cell": {"a": 9.823, "b": 5.497, "c": 6.838, "beta": 114.38}, "sites": [["Ca", "2a", 0, 0, 0], ["Ca", "4i", 0.1762, 0, 0.585], ["V", "4i", 0.3943, 0, 0.2078], ["O", "4i", 0.2577, 0, 0.3055], ["O", "4i", 0.3177, 0, 0.9386], ["O", "8j", -0.0014, 0.2407, 0.2947]], "relaxed_in": "r²SCAN", "starting_structure": "a calculated one from the Materials Project"}, "values": {"formation_energy_with_its_atom_put_in_its_element_eV": null, "element_as": null, "change_of_net_moment_muB": null}, "ground_state": {"method": "r²SCAN", "program": "dft", "energy_above_hull_meV_per_atom": 0, "magnetic_order": "none"}, "notes_on_the_results": {"notes": ["Its energy isn't settled. Of the 39 atoms over 5.1 Å away, it moves 8 by more than the 0.5 Å that is allowed. The largest such move is O's 0.84 Å, so the supercell may be too small for it, or the crystal unstable. The crystal itself has a lower form, into which the defect lets it relax. With the atom put back, the supercell of 78 atoms relaxes to 7 meV per atom under the crystal, or 0.52 eV in all. There Ca has moved furthest, by 0.48 Å, and to within 0.1 Å the space group is C2/c. In a supercell of 78 atoms that repeats every 10.3 Å, the calculation gave 12.15 eV for the vacancy, against bcc V (space group Im-3m). The vacancy is set against the supercell relaxed without it, which lies 0.52 eV under the undistorted crystal. The cell's net moment changed by 1.00 μB. A lone vacancy's energy in this crystal may be very different, so nothing here counts as a value. A learned potential (PET-OMat) finds the crystal itself ready to distort, as DFT does, so DFT started from the undistorted crystal. There was no general search for other minima, and one may be lower. Six further starting structures for DFT had a new bond or two between the vacancy's anions. One of those gave the lowest form. Its lead over the other forms may include the crystal's own gain."]}, "run_times": {"this_property": ["The learned potential PET-OMat, relaxations of a supercell with a vacancy (77 atoms, 1 defect position): 2.8 min on 16 vCPUs (Intel Xeon).", "r²SCAN relaxation in a fixed cell, 15 runs (8 k-points): from 93 s (77 atoms, spin-polarised, 8 steps) to 2.7 min (77 atoms, spin-polarised, 13 steps) on 16 vCPUs (AMD EPYC), summing to 30 min.", "r²SCAN single point, 17 runs: from 38 s (77 atoms, 8 k-points, spin-polarised) to 1.9 min (77 atoms, 18 k-points, spin-polarised) on 16 vCPUs (AMD EPYC), summing to 16 min.", "r²SCAN single point, 2 runs (13 atoms): 9 s (48 k-points) and 14 s (108 k-points) on 4 vCPUs (AMD EPYC).", "Together these used 13 vCPU-hours.", "Its runs, timed or not, include those on the perfect crystal, but not any shared ones behind its element's energy."]}}